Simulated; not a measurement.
{"formula": "CdSbS2Br", "space_group": "C2/m", "property": "dielectric response", "method": {"name": "r²SCAN perturbation theory, at 0 K", "program": "dft", "known_error": "In our tests against measurements, in r²SCAN, electronic permittivities of main-group and closed-shell compounds were typically 4% too high (65 crystals), and static ones from 20 to 40 were 16% off (20, mostly measured at room temperature)."}, "notes": ["The indices and the reflectance, at normal incidence, hold well below the gap and above the vibrations, and the polarisability is by Clausius and Mossotti's relation. A single permittivity is a mean over directions, and the single index and the reflectance follow from the mean electronic permittivity. The principal indices are listed lowest first, and the birefringence is their spread.", "Tensors have x along a and y in the plane of a and b, and a Born tensor is that of the atom at its site's listed position, with a row for each direction of the field. An element's sites are numbered in the structure's order.", "The listed frequencies are harmonic, at Γ and transverse, with each degenerate set given once. Stability away from Γ wasn't calculated.", "The values leave out spin–orbit coupling.", "The remaining notes are on the crystal's structure and ground state.", "The gap in r²SCAN is typically 20 to 30% too narrow, by our tests."], "structure": {"cell": {"a": 13.068, "b": 3.941, "c": 9.822, "beta": 91.62}, "sites": [["Cd", "2a", 0, 0, 0], ["Cd", "2c", 0, 0, 0.5], ["Sb", "4i", 0.2886, 0, 0.1847], ["S", "4i", 0.0839, 0, 0.7609], ["S", "4i", 0.3548, 0, 0.9505], ["Br", "4i", 0.3662, 0, 0.5741]], "relaxed_in": "r²SCAN", "starting_structure": "a measured one from the Crystallography Open Database"}, "values": {"static_permittivity": 34.4, "electronic_permittivity": 7.24, "ionic_permittivity": 27.2, "refractive_index": 2.69, "principal_refractive_indices": [2.416, 2.653, 2.973], "birefringence": 0.557, "reflectance_below_the_gap": 0.21, "electronic_polarisability_Å3_per_formula_unit": 20.4, "static_permittivity_tensor": [[20.4, 0, 7.9], [0, 63.7, 0], [7.9, 0, 19.2]], "electronic_permittivity_tensor": [[6.72, 0, 0.53], [0, 8.84, 0], [0.53, 0, 6.16]], "born_charges_e": [{"site": "Cd1", "mean": 2.81, "tensor": [[4.04, 0, -0.77], [0, 3.0, 0], [-0.28, 0, 1.41]]}, {"site": "Cd2", "mean": 2.94, "tensor": [[2.64, 0, 0.88], [0, 2.72, 0], [0.16, 0, 3.45]]}, {"site": "Sb", "mean": 3.88, "tensor": [[2.77, 0, 0.48], [0, 6.11, 0], [0.45, 0, 2.75]]}, {"site": "S1", "mean": -2.56, "tensor": [[-1.96, 0, -0.33], [0, -4.08, 0], [-0.59, 0, -1.64]]}, {"site": "S2", "mean": -2.52, "tensor": [[-2.62, 0, -0.39], [0, -3.15, 0], [-0.23, 0, -1.79]]}, {"site": "Br", "mean": -1.67, "tensor": [[-1.53, 0, 0.19], [0, -1.73, 0], [0.43, 0, -1.75]]}], "infrared_active_frequencies_cm-1": [36, 45, 60, 68, 69, 81, 116, 122, 135, 151, 186, 222, 259, 276, 325], "permittivity_that_each_adds": [6.83, 1.77, 3.42, 0.87, 0.0, 0.23, 10.1, 1.95, 0.32, 0.48, 0.48, 0.15, 0.23, 0.25, 0.1], "other_optical_frequencies_cm-1": [30, 59, 85, 86, 100, 139, 170, 183, 216, 270, 283, 312], "highest_polar_longitudinal_frequency_cm-1": 336}, "ground_state": {"method": "r²SCAN", "program": "dft", "energy_above_hull_meV_per_atom": 0, "magnetic_order": "none"}, "notes_on_the_results": {"notes": ["Light that passes straight through the layers has indices of 2.468 and 2.973, which differ by 0.505.", "For a field straight across the layers the static permittivity is 20.9. Of the 27.2 that the ions add to the mean permittivity, 10.1 comes from the vibration at 116 cm⁻¹ (kinetic energy 63% S and 26% Cd), 6.83 from that at 36 cm⁻¹ (38% Cd, 31% Br and 30% Sb) and 3.42 from that at 60 cm⁻¹ (58% Br, 26% Cd and 12% Sb). The polar vibrations' mean frequency, weighted by what each adds and taken over inverse squares, is 57 cm⁻¹.", "The lowest optical vibration's kinetic energy is 95% Sb, and the highest one's 84% S and 16% Sb.", "The structure's symmetry forbids piezoelectricity."]}, "run_times": {"this_property": ["r²SCAN DFPT Γ-point phonons, permittivity and Born charges with their ground state (10 atoms, 81 k-points, further k-points of its own for the field's response): 34 s on 16 vCPUs (AMD EPYC).", "r²SCAN DFPT Γ-point phonons with their ground state (10 atoms, 288 k-points): 57 s on 16 vCPUs (AMD EPYC).", "Together these used 24 vCPU-minutes."]}}